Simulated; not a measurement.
{"material": "amorphous Sn₄₁Al₃₀Ga₂₉ oxide", "family": "amorphous oxide semiconductors", "design": {"base": "Sn", "second": "Al", "second_percent": 30, "third": "Ga", "third_percent": 29, "fourth": null, "fourth_percent": 0}, "nominal_atomic_percent": {"Al": 11.09, "Ga": 10.72, "O": 63.03, "Sn": 15.16}, "method": "One cell of this glass, which learned potentials quenched from the melt and DFT then relaxed. One cell's values scatter about the glass's. Springs kept the hot anions from pairing. So fast a quench leaves more disorder than a real glass has, and the composition may really crystallise or unmix. VASP then calculated the cells in r²SCAN+rVV10 at one k-point, without spin. A cell counts as relaxed if no force is over 0.15 eV/Å. A learned potential proposes how the ions follow a strain or a field, and directions in which it slides are pinned. That can leave one cell's modulus a fifth too high. The moduli are Voigt's averages, an upper bound. Neighbours are counted within 1.32 times the cation's usual distance to its three nearest anions, and their means are over the cations. The mean bond length averages each kind of bond's median. The formation energy is from the elements' crystals and molecules, whose runs had their own cutoff and k-meshes, with no correction. The electrons' responses are plain r²SCAN's. The spectrum is of independent electrons on a finer mesh, with the empty bands raised by HSE06's shift. Tauc's line is fitted where α is 30,000 to 200,000 per cm, and no gap is given where it ends well below the cells' lowest transitions. The index is at 633 nm, from ε∞ in a finite field, with that spectrum's dispersion.", "check_against_measurements": {"summary": "Against measurements on dense films and bulk glasses of oxides and oxynitrides, this method's mean error, and its root-mean-square error in a change, were: density 1% low and 5% (45 cases); Young's modulus 18% low and 21% (29 cases); index 1% high and 3% (34 cases); dielectric constant κ 3% low and 37% (76 cases); Tauc gap 13% low and 23% (31 cases, and 1 with no value). Over amorphous materials of all sorts, they were 1% high and 2% for 50 bond lengths, and 1% high and 13% for 53 coordination numbers. No formation energy or thermal conductivity was compared.", "properties": {"density": {"bar": "met", "least_change_taken_as_resolved": "12%"}, "Young's modulus": {"bar": "missed, with an error in a change of 21% (23% among films), against a bar of 11% and 64% for predicting no change", "least_change_taken_as_resolved": "26%"}, "refractive index": {"bar": "missed, with an error in a change of 4.1% among films, against a bar of 3.5% and 19% for predicting no change", "least_change_taken_as_resolved": "7%"}, "dielectric constant κ": {"bar": "missed, with an error in a change of 37% (45% among films), against a bar of 15% and 90% for predicting no change", "least_change_taken_as_resolved": "57%"}, "mean bond length": {"bar": "missed, with an error in a change of 2.7% among films, against a bar of 2% and 22% for predicting no change", "least_change_taken_as_resolved": "4%"}, "mean coordination number": {"bar": "missed, with an error in a change of 13% (15% among films), against a bar of 10% and 69% for predicting no change", "least_change_taken_as_resolved": "17%"}}}, "atoms_in_the_cell": {"Al": 12, "Ga": 10, "O": 65, "Sn": 16}, "density_g_per_cm3": 5.295, "youngs_modulus_gpa": 136.561, "mean_coordination": 5.263, "mean_bond_length_angstrom": 1.959, "formation_energy_ev_per_atom": -2.247, "static_dielectric_constant": 12.347, "refractive_index": 1.89, "bulk_modulus_gpa": 124.766, "shear_modulus_gpa": 51.823, "electronic_dielectric_constant": 3.461, "hse06_gap_between_levels_at_gamma_ev": 3.191, "failures": [], "structure_from_the_learned_potential": {"cubic_cell_side_angstrom": 10.758, "positions_angstrom": {"Al": [[5.023, 6.177, 1.624], [2.287, 6.969, 6.085], [5.361, 10.75, 6.368], [9.675, 10.683, 2.63], [3.727, 9.469, 8.072], [7.492, 8.435, 6.763], [7.748, 3.765, 6.26], [9.623, 7.605, 2.821], [6.966, 10.757, 0.357], [0.9, 7.966, 8.467], [6.338, 8.636, 2.491], [8.695, 6.17, 8.567]], "Ga": [[9.186, 8.78, 10.634], [1.006, 10.651, 9.455], [7.759, 2.853, 3.022], [10.352, 1.914, 7.382], [4.903, 4.548, 6.054], [5.532, 2.89, 1.073], [6.136, 4.446, 8.915], [9.165, 2.108, 0.599], [10.463, 9.509, 5.54], [2.262, 1.121, 5.056]], "O": [[7.294, 9.153, 10.419], [2.006, 9.583, 8.296], [4.869, 4.452, 2.079], [7.79, 7.646, 2.745], [7.387, 7.44, 8.222], [2.372, 10.403, 0.075], [6.33, 0.94, 5.156], [6.604, 10.359, 2.055], [10.67, 1.335, 9.112], [7.425, 3.131, 0.857], [9.503, 9.14, 1.667], [3.37, 4.261, 7.864], [9.073, 1.609, 2.398], [6.72, 7.382, 5.557], [6.469, 6.056, 0.577], [3.57, 2.388, 1.293], [0.064, 8.345, 3.912], [0.817, 8.043, 6.456], [2.36, 1.85, 9.237], [7.959, 4.729, 2.637], [5.036, 3.459, 10.008], [2.146, 7.961, 1.932], [1.419, 10.287, 5.1], [4.459, 8.667, 9.486], [4.521, 0.389, 7.97], [7.042, 10.127, 6.86], [0.36, 3.673, 7.97], [9.114, 10.401, 4.286], [3.617, 6.333, 0.488], [5.544, 9.259, 3.968], [1.225, 2.108, 6.193], [4.593, 9.064, 6.608], [8.534, 2.359, 7.168], [1.704, 7.423, 10.174], [7.839, 4.809, 9.364], [1.938, 5.077, 2.685], [6.1, 3.691, 7.249], [4.007, 0.612, 5.192], [3.434, 10.428, 2.605], [5.554, 0.991, 10.75], [9.96, 0.231, 6.637], [9.835, 3.784, 0.077], [10.371, 6.645, 8.198], [9.352, 6.322, 4.28], [10.551, 9.176, 9.455], [2.467, 7.031, 7.879], [5.444, 6.728, 3.296], [0.628, 1.944, 0.759], [5.907, 2.196, 2.819], [5.163, 6.059, 8.931], [8.29, 2.749, 4.788], [1.766, 4.769, 10.356], [2.145, 2.077, 3.459], [8.646, 5.273, 6.835], [5.155, 8.151, 1.191], [4.032, 6.18, 5.997], [3.497, 3.682, 5.124], [1.187, 5.553, 5.768], [6.513, 4.619, 5.062], [10.233, 6.372, 1.629], [2.865, 7.896, 4.646], [0.711, 10.629, 2.51], [8.562, 0.537, 10.744], [8.748, 6.922, 10.316], [9.125, 8.338, 6.234]], "Sn": [[5.221, 0.435, 3.473], [1.393, 6.158, 1.136], [3.256, 3.698, 3.012], [8.372, 5.146, 0.649], [3.172, 5.786, 9.258], [1.888, 3.903, 6.607], [1.832, 9.18, 3.483], [4.254, 1.698, 9.454], [2.12, 1.01, 1.661], [7.358, 6.096, 4.033], [8.24, 0.82, 5.721], [0.804, 3.077, 9.874], [4.825, 7.746, 5.04], [3.249, 8.557, 0.377], [6.245, 7.545, 9.913], [10.114, 6.542, 6.118]]}}, "structure_relaxed_by_dft": {"cubic_cell_side_angstrom": 10.749, "positions_angstrom": {"Al": [[5.014, 6.187, 1.616], [2.29, 6.959, 6.12], [5.365, 0.002, 6.356], [9.674, 10.668, 2.63], [3.747, 9.476, 8.072], [7.487, 8.434, 6.759], [7.747, 3.759, 6.249], [9.603, 7.602, 2.82], [6.944, 0.015, 0.349], [0.895, 7.944, 8.493], [6.322, 8.637, 2.484], [8.693, 6.174, 8.564]], "Ga": [[9.165, 8.808, 10.61], [1.01, 10.645, 9.439], [7.749, 2.858, 3.014], [10.343, 1.918, 7.376], [4.891, 4.525, 6.074], [5.519, 2.904, 1.074], [6.18, 4.422, 8.905], [9.152, 2.106, 0.585], [10.464, 9.493, 5.551], [2.254, 1.116, 5.046]], "O": [[7.261, 9.154, 10.413], [2.027, 9.553, 8.302], [4.849, 4.469, 2.076], [7.77, 7.647, 2.746], [7.389, 7.444, 8.216], [2.38, 10.396, 0.079], [6.34, 0.94, 5.136], [6.581, 10.362, 2.044], [10.654, 1.345, 9.109], [7.418, 3.134, 0.851], [9.489, 9.133, 1.666], [3.409, 4.189, 7.82], [9.056, 1.592, 2.39], [6.709, 7.377, 5.562], [6.463, 6.055, 0.57], [3.557, 2.397, 1.294], [0.066, 8.317, 3.912], [0.827, 8.032, 6.485], [2.358, 1.85, 9.229], [7.943, 4.737, 2.638], [5.005, 3.5, 9.997], [2.197, 7.914, 1.963], [1.425, 10.264, 5.098], [4.463, 8.648, 9.472], [4.531, 0.401, 7.959], [7.043, 10.126, 6.851], [0.372, 3.688, 7.963], [9.112, 10.389, 4.284], [3.635, 6.327, 0.428], [5.526, 9.253, 3.963], [1.213, 2.102, 6.183], [4.602, 9.063, 6.605], [8.524, 2.356, 7.164], [1.633, 7.483, 10.222], [7.872, 4.801, 9.368], [1.914, 5.056, 2.627], [6.112, 3.642, 7.247], [4.012, 0.631, 5.197], [3.427, 10.424, 2.615], [5.541, 1.02, 10.73], [9.955, 0.224, 6.645], [9.842, 3.797, 0.097], [10.362, 6.632, 8.199], [9.329, 6.321, 4.283], [10.521, 9.19, 9.415], [2.436, 6.947, 7.928], [5.43, 6.719, 3.3], [0.627, 1.931, 0.758], [5.896, 2.208, 2.822], [5.201, 6.036, 8.873], [8.303, 2.752, 4.781], [1.769, 4.77, 10.319], [2.128, 2.079, 3.452], [8.631, 5.268, 6.831], [5.128, 8.141, 1.205], [4.031, 6.177, 6.025], [3.48, 3.692, 5.101], [1.188, 5.55, 5.755], [6.503, 4.609, 5.068], [10.199, 6.352, 1.633], [2.855, 7.885, 4.675], [0.715, 10.601, 2.508], [8.543, 0.533, 10.697], [8.736, 6.936, 10.31], [9.118, 8.321, 6.228]], "Sn": [[5.21, 0.444, 3.47], [1.367, 6.169, 1.103], [3.241, 3.699, 3.002], [8.389, 5.169, 0.665], [3.241, 5.693, 9.235], [1.881, 3.896, 6.589], [1.837, 9.153, 3.483], [4.255, 1.729, 9.42], [2.119, 1.006, 1.662], [7.34, 6.092, 4.041], [8.245, 0.818, 5.714], [0.798, 3.077, 9.87], [4.815, 7.736, 5.039], [3.233, 8.546, 0.367], [6.237, 7.534, 9.897], [10.11, 6.533, 6.115]]}}, "run_times": ["melt and quench on the learned potential PET-MAD-S 1.6 (with VASP's single points, to correct its pressure), 6 runs (100 to 103 atoms): 2,256 to 6,152 s each on 16 vCPUs (AMD EPYC, Intel Xeon).", "r²SCAN+rVV10 relaxation in VASP, 6 runs (100 to 103 atoms): 622 to 1,260 s each on 16 vCPUs (AMD EPYC, Intel Xeon).", "r²SCAN response to a field in VASP, 4 runs (100 to 103 atoms): 1,522 to 3,591 s each on 16 vCPUs (AMD EPYC, Intel Xeon).", "r²SCAN+rVV10 force constants in VASP, 4 runs (100 to 103 atoms): 1,262 to 1,665 s each on 16 vCPUs (AMD EPYC, Intel Xeon).", "r²SCAN+rVV10 elastic constants in VASP, 6 runs (100 to 103 atoms): 1,824 to 3,226 s each on 16 vCPUs (AMD EPYC, Intel Xeon).", "HSE06 levels in VASP, 4 runs (100 to 103 atoms): 186 to 293 s each on 16 vCPUs (AMD EPYC, Intel Xeon).", "r²SCAN optical spectrum in VASP, 4 runs (100 to 103 atoms): 1,367 to 2,329 s each on 16 vCPUs (AMD EPYC, Intel Xeon)."]}